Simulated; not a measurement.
{"formula": "LuHfF7", "space_group": "P2_1", "property": "orbital make-up of the electronic states", "method": {"name": "r²SCAN, with Löwdin's projections of the states", "program": "our DFT code", "known_error": "In our tests on 61 crystals, our DFT code and VASP agreed within 0.05 eV on a centre and 1 point on a share nine times in ten, but another choice of orbitals often changes a share by 10 to 60% of itself, and typically moves a centre by 0.1 eV, or by 0.3 for an early metal's d and 0.7 for a metal's p."}, "notes": ["Our DFT code projects the states on free atoms' orbitals, made orthogonal by Löwdin's method, and our own script averages over energy, so counts and shares are approximate.", "A shell's centre is the mean energy of the middle 80% of its filled states, over all its element's atoms, and its marks are the means around their 10% and 90% points. Its count includes its share of the bonds, so a formally empty shell has one too.", "What a shell has below the lowest energy that is counted, as in the 2s bands of N, O and F, is left out, so its count can be short.", "Energies are from the valence-band top, and states are counted down to −12 eV. A shell may have gaps between its marks, so its centre is a mean and needn't be a level. Weight in a distant band can pull a mark far out, and the centre too.", "The shares of the highest filled and the lowest empty state are means over any states that are degenerate with them. Those within 0.3 eV can differ, since a flatter band nearby can outweigh that state.", "The rest of the states lies in shells that aren't named, such as most elements' outer s, or in no orbital, as between the atoms. Most metals' empty p shells aren't projected on, so their neighbours' counts and shares take in part of that weight.", "The d shell of Lu is wide enough to take in part of the neighbours' states, so its weight in the filled states can be too high.", "r²SCAN puts Lu's filled 4f levels too high, so their centre is too shallow, and their share of the highest filled states can be too high.", "These states are calculated without spin–orbit coupling, which would split Hf 5d and Lu 4f.", "The remaining notes are on the crystal's structure and ground state.", "r²SCAN puts Lu's filled 4f levels above fluorine's 2p band, so a fluoride's gap can be too narrow in r²SCAN. In our tests two Lu fluorides' gaps lay 1.2 to 1.3 eV under those with Y in place of Lu, against 0.2 to 0.3 in HSE06.", "The gap of a halide in r²SCAN is typically 25 to 35% too narrow, by our tests.", "With spin–orbit coupling a gap in r²SCAN is usually too narrow, so it needn't be nearer the real one than the gap without."], "structure": {"cell": {"a": 5.943, "b": 5.695, "c": 8.114, "beta": 103.18}, "sites": [["Lu", "2a", 0.1511, 0, 0.1869], ["Hf", "2a", 0.3171, 0.9932, 0.7263], ["F", "2a", 0.033, 0.2882, 0.0157], ["F", "2a", 0.0682, 0.2345, 0.7081], ["F", "2a", 0.0997, 0.7197, 0.7099], ["F", "2a", 0.2661, -0.0017, 0.4748], ["F", "2a", 0.3651, 0.9928, 0.9779], ["F", "2a", 0.4328, 0.2541, 0.264], ["F", "2a", 0.4282, 0.7317, 0.2542]], "relaxed_in": "r²SCAN", "starting_structure": "a calculated one from the Materials Project"}, "values": {"filled_shells": {"Lu 5d": {"electrons_per_atom": 0.9, "centre_eV": -2.89, "lower_mark_eV": -4.0, "upper_mark_eV": -1.5}, "Lu 4f": {"electrons_per_atom": 14.0, "centre_eV": -0.28, "lower_mark_eV": -0.9, "upper_mark_eV": -0.1}, "Hf 5d": {"electrons_per_atom": 1.4, "centre_eV": -3.24, "lower_mark_eV": -4.2, "upper_mark_eV": -2.0}, "F 2p": {"electrons_per_atom": 5.6, "centre_eV": -2.14, "lower_mark_eV": -3.8, "upper_mark_eV": -0.8}}, "shares_within_0.3_eV_of_the_valence_band_top_percent": {"Lu 4f": 82, "F 2p": 17}, "shares_within_0.3_eV_of_the_conduction_band_bottom_percent": {"Hf 5d": 77, "F 2p": 11, "Lu 5d": 8, "the rest": 4}, "shares_of_the_highest_filled_state_percent": {"Lu 4f": 72, "F 2p": 27, "Lu 5d": 1}, "shares_of_the_lowest_empty_state_percent": {"Hf 5d": 72, "Lu 5d": 19, "F 2p": 7, "the rest": 2}}, "ground_state": {"method": "r²SCAN", "program": "our DFT code", "energy_above_hull_meV_per_atom": 14, "magnetic_order": "none"}, "run_times": {"this_property": ["Our DFT code, r²SCAN single point with density of states (18 atoms, 100 k-points, 700-point k-mesh for the density of states): 3.2 min on 16 vCPUs (Intel Xeon)."]}}